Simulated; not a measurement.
{"formula": "LiScTiO4", "space_group": "Imma", "property": "Bader charges", "method": {"name": "r²SCAN, with Bader's analysis of the density", "program": "our DFT code", "known_error": "In our tests on over 100 crystals, our DFT code's and VASP's mean charges of an element differed by 0.01 e in the median, and by about 0.3 e at most, in perchlorates, where our DFT code's match a calculation with all the electrons."}, "notes": ["A Bader charge is not an oxidation state: in a salt it's usually smaller, and in an alloy it also counts how the atoms share the space.", "Our own script averages the atoms' charges, and gives any maximum of the density on a bond between two like atoms of a non-metal or metalloid to those atoms.", "The remaining notes are on the crystal's structure and ground state.", "The gap in r²SCAN is typically 20 to 30% too narrow, by our tests."], "structure": {"cell": {"a": 5.932, "b": 6.206, "c": 8.589}, "sites": [["Li", "4e", 0, 0.25, 0.613], ["Sc", "4a", 0, 0, 0], ["Ti", "4c", 0.25, 0.25, 0.25], ["O", "8h", 0, 0.0366, 0.2445], ["O", "8i", 0.2336, 0.25, 0.0232]], "relaxed_in": "r²SCAN", "starting_structure": "a calculated one from the Alexandria database"}, "values": {"mean_charges_e": {"Li": 0.91, "Sc": 2.07, "Ti": 2.31, "O": -1.32}, "mean_basin_volumes_Å3": {"Li": 3.5, "Sc": 8.3, "Ti": 6.8, "O": 15.1}}, "ground_state": {"method": "r²SCAN", "program": "our DFT code", "energy_above_hull_meV_per_atom": 46, "magnetic_order": "none"}, "run_times": {"this_property": ["Our DFT code, r²SCAN single point with Bader charges (14 atoms, 288 k-points): 27 s on 4 vCPUs (Intel Xeon)."]}}